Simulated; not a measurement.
{"fragment": "Al(N(CH3)2)3I", "formula": "AlC6H18N3I", "face": "D0₂₃-ZrAl₃(110)", "about": "Part of a network of reactions for the thermal atomic layer deposition of ZrAl3 on itself. The slab was cut from the crystal at rev-vdW-DF2's lattice (a = 4.007, c = 17.296 Å), and is 8.6 Å thick, with its lowest 57% of atoms held and Al outermost. In rev-vdW-DF2 it had the lowest surface energy of 26 endings of 5 low-index faces that aren't polar, each in its smallest cell, at chemical potentials midway between those of the film's equilibria with its two neighbouring solids. In rev-vdW-DF2's tests of this slab with Cl, CO and an adatom, a finer k-mesh than the energies' moved an energy of adsorption by up to 0.03 eV (1.9%), a wider cell (where the site was the same) by 0.01 eV (0.7%), and more held layers by 0.05 eV (3.6%), where the percentages are of those energies' mean size. The film is taken to be this form of the crystal, though it may grow in another, or be amorphous.", "method": "Plane-wave PAW DFT. rev-vdW-DF2 made the structures and vibrations, from starts that learned potentials proposed, and r²SCAN+rVV10, optB88-vdW and RPBE are single points on those structures. optB88-vdW is close kin to rev-vdW-DF2, so their agreement shows little, and RPBE has no dispersion, so it binds large fragments too weakly. A star marks what is adsorbed. Each fragment is alone in its cell on a clean face, where a film that grows is crowded and rough. Energies are electronic, with no zero-point energy unless they say so. The slab is Al110Zr30, with its lowest 80 atoms held, in a cell of 2.45 nm² by 27.5 Å, with a dipole correction. Its k-mesh is 2×2 shifted for structures and 2×2 shifted for energies, which are extrapolated from a Gaussian smearing of 0.2 eV. Each energy had a search for lower electronic states. rev-vdW-DF2's also tested for a magnet, and the other methods have spin only where it found one. Free molecules and solids were relaxed in rev-vdW-DF2 too, in cells and meshes of their own, and each method has one cutoff for them and the slab. Atoms count as bonded within 1.22 times the sum of their covalent radii plus 0.1 Å, and hollows of different stacking aren't told apart. Wavenumbers are with the slab held still, so by the reduced mass the stretch of a bond to one of its atoms is too low, by up to about half where that atom is much the lighter.", "search": "The learned potential PET-MAD relaxed 112 starts, which were made by docking it at random sites. It then tried 96 changes to the lowest. Another learned potential relaxed 144 more starts. DFT relaxed 4 of the proposed structures.", "known_errors": ["Against 9 binding energies of H, O and small molecules on Ru, Rh and Ir, derived from measurements, the mean absolute error was 0.33 eV (29% of the mean size) in rev-vdW-DF2, 0.49 (43%) in r²SCAN+rVV10, 0.33 (29%) in optB88-vdW and 0.29 (25%) in RPBE. In rev-vdW-DF2, all of them were too strong. RPBE's error is mostly that of NH₃ and two alkanes, which it binds too weakly or not at all. In rev-vdW-DF2, 7 differences between them of over 0.2 eV (0.61 on average) were 25% off, and 100% had the right sign. So rev-vdW-DF2 missed our pass mark (0.2 eV and 25%, with differences under 50% off and 85% right in sign). Trends between faces are barely tested. No measured case had a halogen, a precursor or a large ligand, or was on Mo or a compound.", "In all 26 whole reactions that were checked against tabulated enthalpies (of metal halides, carbonyls and RuO₄), all four methods put the way from the gaseous precursor to the film too far uphill, by a mean 1.6 to 1.9 eV a molecule (47% to 57% of the mean size). Their spread doesn't show this error, and how it's shared among the steps is unknown.", "A random 75 early fragments were searched again, about three times as hard and from another seed. In rev-vdW-DF2 that found a state over 0.1 eV lower (3% of a mean formation energy) in 6 of them, by at most 0.8 eV. The larger ones among them had had about 50 to 65 starts on PET-MAD, where later ones have 112."], "first_starts_that_became_something_else_on_PET-MAD": {"Al(N(CH3)2)3* + I*": 22, "Al(N(CH3)2)2I* + N(CH3)2*": 4}, "formation_energy_eV": {"reaction": "Al(solid) + 6 CH4(g) + 3 NH3(g) + HI(g) → Al(N(CH3)2)3I* + 8 H2(g)", "rev-vdW-DF2": 0.8, "r²SCAN+rVV10": 1.29, "optB88-vdW": 0.25, "RPBE": 4.22, "range": "3.97 eV, 242% of their mean size (1.04 eV without RPBE)", "signs": "agree"}, "in_rev-vdW-DF2": {"bonded": "N to 1 Al (×2)", "bonds_to_the_slab_Å": {"N15–Al(s)": [2.04], "N24–Al(s)": [2.04]}, "own_bonds_Å": {"Al1–N6": 1.81, "C2–N6": 1.45, "N6–C7": 1.46, "Al1–N15": 1.95, "C11–N15": 1.49, "N15–C16": 1.49, "Al1–N24": 1.95, "C20–N24": 1.49, "N24–C25": 1.49, "Al1–I29": 2.61}, "bader_charge_e": -0.96, "bader_charges_e": {"Al1": 2.37, "C2": 0.35, "N6": -1.4, "C7": 0.35, "C11": 0.27, "N15": -1.49, "C16": 0.26, "C20": 0.26, "N24": -1.49, "C25": 0.27, "I29": -0.71}, "work_function_eV": {"clean": 4.21, "with_it": 3.9}, "largest_move_of_a_slab_atom_Å": 0.24, "poses_and_their_eV_above_it_on_the_structures_mesh": [["N to 1 Al (×2)", 0.0], ["Al to 1 Al; N to 1 Al (×3)", 0.01], ["Al to 1 Al; N to 1 Al (×3)", 0.18]], "structure_Å": "Al1 0.00 0.00 3.13; C2 -0.88 -1.39 5.53; H3 -0.20 -2.00 6.18; H4 -1.70 -1.04 6.18; H5 -1.31 -2.07 4.79; N6 -0.17 -0.28 4.92; C7 0.38 0.57 5.96; H8 1.09 0.02 6.61; H9 -0.41 0.98 6.62; H10 0.93 1.43 5.53; C11 0.45 -2.77 2.67; H12 1.04 -3.57 2.19; H13 -0.59 -2.90 2.35; H14 0.52 -2.88 3.76; N15 0.98 -1.44 2.25; C16 2.37 -1.36 2.77; H17 2.95 -2.25 2.46; H18 2.37 -1.33 3.87; H19 2.88 -0.47 2.38; C20 -2.26 1.54 2.76; H21 -2.23 1.56 3.86; H22 -1.68 2.38 2.35; H23 -3.31 1.66 2.44; N24 -1.72 0.24 2.25; C25 -2.69 -0.81 2.69; H26 -2.83 -0.78 3.78; H27 -3.67 -0.64 2.20; H28 -2.36 -1.81 2.38; I29 1.36 2.19 2.76; Al(s) 0.95 -1.35 0.21; Al(s) -1.64 0.23 0.21"}, "run_times": ["a search for a fragment's poses with the learned potential PET-MAD (169 atoms): 1,738 s on 16 vCPUs (AMD EPYC).", "relaxations with a learned potential, and not DFT (169 atoms): 43 s on one shared H100.", "rev-vdW-DF2 relaxation of a slab, 5 runs (140 to 169 atoms): 65 to 692 s each on 16 vCPUs (AMD EPYC, Intel Xeon).", "rev-vdW-DF2 single point on a slab, with a search for lower electronic states, 4 runs (140 to 169 atoms): 54 to 466 s each on 16 vCPUs (AMD EPYC).", "r²SCAN+rVV10 single point on a slab, with a search for lower electronic states, 2 runs (140 to 169 atoms): 284 to 318 s each on 16 vCPUs (Intel Xeon).", "optB88-vdW single point on a slab, with a search for lower electronic states, 2 runs (140 to 169 atoms): 87 to 103 s each on 16 vCPUs (Intel Xeon).", "RPBE single point on a slab, with a search for lower electronic states, 2 runs (140 to 169 atoms): 33 to 121 s each on 16 vCPUs (AMD EPYC, Intel Xeon).", "rev-vdW-DF2 force constants of an adsorbate by finite differences in the DFT code, 5 runs (169 atoms): 1,446 to 3,904 s each on 16 vCPUs (AMD EPYC, Intel Xeon)."]}